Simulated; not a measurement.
{"formula": "Y8Al3Ge9", "space_group": "C2/m", "property": "relaxed structure and formation energy", "method": {"name": "r²SCAN", "program": "dft", "known_error": "On alloys and other crystals with few anions or none in our tests, it missed measured formation enthalpies by 0.05 eV per atom and volumes by 1.5% on average. Its competing phases and elements may have used any of our builds. Put on one zero, their energies agreed within 0.13 meV per atom in nine of ten, but about one magnetic run in fifty ended in another state."}, "notes": ["A learned potential took the relaxation's first steps, and DFT finished it. No distortion of lower symmetry was looked for, except any that an order of spins or orbitals brings, so the crystal may be unstable against one.", "The hull is built from a list of measured and predicted phases of these elements, in the same method. Most of those were relaxed by a learned potential and then loosely by DFT, which in a few left the potential's cell as it was.", "In our tests the cohesive energies of 22 transition metals missed by 0.4 eV per atom on average, and a compound carries its elements' errors in proportion.", "The states at the Fermi level are averaged over about 0.1 eV.", "A label such as Y1 counts that element's sites, in the structure's order.", "The formation energy is relative to hcp Y (ferromagnetic in r²SCAN, unlike the real metal; the moments lower that metal by about 40 meV per Y atom), fcc Al and diamond Ge.", "Our list of phases has no other structure of this formula, so none was compared."], "structure": {"cell": {"a": 10.573, "b": 4.077, "c": 20.211, "beta": 100.1}, "sites": [["Y", "4i", 0.043, 0, 0.177], ["Y", "4i", 0.1948, 0, 0.5702], ["Y", "4i", 0.2808, 0, 0.9285], ["Y", "4i", 0.482, 0, 0.3198], ["Al", "2a", 0, 0, 0], ["Al", "4i", 0.2389, 0, 0.753], ["Ge", "2d", 0, 0.5, 0.5], ["Ge", "4i", 0.0894, 0, 0.4231], ["Ge", "4i", 0.1978, 0, 0.3184], ["Ge", "4i", 0.3311, 0, 0.1773], ["Ge", "4i", 0.4328, 0, 0.0703]], "relaxed_in": "r²SCAN", "before_relaxation": {"source": "a guess, made by putting other elements into another crystal's structure, and relaxing or resizing it with learned potentials", "space_group": "C2/m", "cell": {"a": 10.534, "b": 4.101, "c": 20.129, "beta": 99.86}, "sites": [["Y", "4i", 0.0448, 0, 0.175], ["Y", "4i", 0.1885, 0, 0.571], ["Y", "4i", 0.2752, 0, 0.9282], ["Y", "4i", 0.4933, 0, 0.3174], ["Al", "2a", 0, 0, 0], ["Al", "4i", 0.2323, 0, 0.754], ["Ge", "2d", 0, 0.5, 0.5], ["Ge", "4i", 0.0958, 0, 0.4221], ["Ge", "4i", 0.2062, 0, 0.3178], ["Ge", "4i", 0.3336, 0, 0.1767], ["Ge", "4i", 0.4353, 0, 0.0695]]}}, "values": {"formation_energy_eV_per_atom": -0.817, "energy_above_hull_meV_per_atom": 12, "cohesive_energy_eV_per_atom": 4.75, "band_gap_eV": 0.0, "states_at_fermi_level_per_eV_per_atom": 0.43, "unenhanced_sommerfeld_coefficient_mJ_per_K2_per_mol_of_atoms": 1.02, "density_g_per_cm3": 5.6, "volume_Å3_per_atom": 21.44, "magnetic_order": "none", "dimensions_of_bonding": 3, "is_polar": false, "nearest_neighbours_Å": {"Ge–Ge": 2.58, "Al–Ge": 2.65, "Y–Ge": 2.99}, "neighbours": {"Y1 and Y3": "6 Ge at 3.02 to 3.05 Å, 4 Al at 3.21 to 3.53 Å and 5 Y at 3.68 to 3.70 Å", "Y2": "8 Ge at 2.99 to 3.10 Å, 1 Al at 3.64 Å and 5 Y (1 at 3.74, 2 at 3.75 and 2 at 3.84 Å) [1 more Ge at 3.75 Å]", "Y4": "7 Ge (6 at 3.00 to 3.06 and 1 at 3.61 Å), 3 Al (2 at 3.25 and 1 at 3.52 Å) and 5 Y (2 at 3.68, 1 at 3.74 and 2 at 3.75 Å)", "Al1": "4 Ge at 2.65 Å and 8 Y (4 at 3.23, 2 at 3.52 and 2 at 3.53 Å)", "Al2": "4 Ge (2 at 2.65 and 2 at 2.66 Å) and 7 Y at 3.21 to 3.52 Å", "Ge1": "4 Ge at 2.82 Å and 6 Y (4 at 3.06 and 2 at 3.61 Å) [2 more Y at 3.75 Å]", "Ge2": "3 Ge (1 at 2.58 and 2 at 2.82 Å) and 6 Y at 2.99 to 3.04 Å", "Ge3, Ge4 and Ge5": "1 Ge at 2.58 Å, 2 Al at 2.65 to 2.66 Å and 6 Y at 3.00 to 3.10 Å"}, "lowest_mixture_of_other_formulas": [{"formula": "Y3Al2Ge4", "space_group": "C2/m", "share_of_atoms": 0.45, "formation_energy_eV_per_atom": -0.73, "structure_is_from": "Alexandria"}, {"formula": "YGe", "space_group": "Cmcm", "share_of_atoms": 0.4, "formation_energy_eV_per_atom": -0.977, "structure_is_from": "the Materials Project"}, {"formula": "YAlGe", "space_group": "Cmcm", "share_of_atoms": 0.15, "formation_energy_eV_per_atom": -0.724, "structure_is_from": "the Materials Project"}], "energy_above_that_mixture_meV_per_atom": 12}, "notes_on_the_results": {"notes": ["No lower state came from starting with parallel or opposed spins."]}, "run_times": {"relaxation_and_ground_state": ["The learned potential PET-MAD, first guess at the structure, which DFT may not use (20 atoms): 10 s on 4 vCPUs (Intel Xeon).", "r²SCAN single point (20 atoms, 24 k-points, spin-polarised): 43 s on 4 vCPUs (AMD EPYC).", "r²SCAN single point, 12 runs: from 11 s (20 atoms, 96 k-points, light settings) to 47 s (40 atoms, 48 k-points, spin-polarised, light settings) on 16 vCPUs, summing to 4.6 min.", "r²SCAN relaxation, 2 runs (20 atoms): 34 s (192 k-points, 4 steps) and 36 s (96 k-points, 6 steps) on 16 vCPUs.", "r²SCAN single point with band energies (20 atoms, 120 k-points, bands at 177 k-points): 34 s on 16 vCPUs (AMD EPYC).", "Together these used 1.8 vCPU-hours."]}}